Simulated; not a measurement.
{"formula": "Tl2Pb3I8", "space_group": "C2/m", "property": "electric field gradients and quadrupole couplings", "method": {"name": "r²SCAN+rVV10", "program": "dft", "known_error": "In our tests on 74 crystals, 83 quadrupole couplings of various elements lay typically 10% from the measured ones, and within 25% four times in five, though small ones can be far off."}, "notes": ["The gradients are for atoms at rest. Vzz is the tensor's principal value of largest size. A coupling is the size of eQVzz/h, for the isotope's tabulated quadrupole moment Q (Stone, IAEA, INDC(NDS)-0833, 2021). A site's number counts its element's sites in the structure's order.", "Spin–orbit coupling is left out, which can move the gradients at and beside Tl, Pb and I. In our tests it moved some heavy elements' by next to nothing, and Bi's in Bi₂Se₃ by over half.", "We haven't compared a gradient at Tl, Pb1 and Pb2 with measurement, so the known error doesn't cover it.", "The remaining notes are on the crystal's structure and ground state.", "Without spin–orbit coupling, the gap in r²SCAN+rVV10 of a halide of Tl or Pb is typically about 10% too narrow.", "With spin–orbit coupling a gap in r²SCAN+rVV10 is usually too narrow, so it needn't be nearer the real one than the gap without."], "structure": {"cell": {"a": 17.089, "b": 9.092, "c": 7.977, "beta": 107.32}, "sites": [["Tl", "4i", 0.2524, 0, 0.8329], ["Pb", "2a", 0, 0, 0], ["Pb", "4h", 0, 0.2588, 0.5], ["I", "4i", 0.1171, 0, 0.4009], ["I", "4i", 0.3813, 0, 0.5685], ["I", "8j", 0.112, 0.2513, 0.9048]], "relaxed_in": "r²SCAN+rVV10", "starting_structure": "a calculated one from the Alexandria database"}, "values": {"sites": {"Tl": {"Vzz_1e21_V_per_m2": -5.9, "asymmetry": 0.42}, "Pb1": {"Vzz_1e21_V_per_m2": 4.04, "asymmetry": 0.05}, "Pb2": {"Vzz_1e21_V_per_m2": 1.98, "asymmetry": 0.74}, "I1": {"Vzz_1e21_V_per_m2": 9.75, "asymmetry": 0.05, "Vzz_axis": "along its bonds to Pb and Tl", "isotope": "127I", "quadrupole_coupling_size_MHz": 162, "highest_NQR_line_MHz": 48.6}, "I2": {"Vzz_1e21_V_per_m2": -28.6, "asymmetry": 0.37, "Vzz_axis": "at 87° to its shortest bond (to Pb)", "isotope": "127I", "quadrupole_coupling_size_MHz": 476, "highest_NQR_line_MHz": 139}, "I3": {"Vzz_1e21_V_per_m2": -16.4, "asymmetry": 0.51, "Vzz_axis": "towards a neighbouring Tl", "isotope": "127I", "quadrupole_coupling_size_MHz": 272, "highest_NQR_line_MHz": 78.1}}}, "ground_state": {"method": "r²SCAN+rVV10", "program": "dft", "energy_above_hull_meV_per_atom": 41, "magnetic_order": "none"}, "notes_on_the_results": {"notes": ["By Löwdin's projections, I1's p orbital along the axis of Vzz holds 1.69 electrons, and the two across it 1.79 each on average; I2's p orbital along the axis of Vzz holds 1.93 electrons, and the two across it 1.68 each on average; I3's p orbital along the axis of Vzz holds 1.84 electrons, and the two across it 1.71 each on average. These counts move charge from anions to cations, so they compare only between sites with like neighbours, and to about 0.03 electron. In our tests such counts followed large changes of a gradient, but not always those of about 10%."]}, "run_times": {"this_property": ["r²SCAN+rVV10 single point with electric field gradients (13 atoms, 72 k-points): 23 s on 16 vCPUs (Intel Xeon).", "r²SCAN+rVV10 single point (13 atoms, 72 k-points): 40 s on 16 vCPUs (Intel Xeon).", "Together these used 17 vCPU-minutes."]}}